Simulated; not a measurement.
{"material": "amorphous SiO₂/largely crystalline HfO₂ with an oxide layer of 50% In and 50% Nb", "family": "dipole layers between amorphous silica and largely crystalline hafnia", "design": {"dopant": "Nb", "codopant": "In", "share": 50}, "added_cations_1e14_per_cm2": {"In": 3.63, "Nb": 3.63}, "method": "Learned potentials made this structure. NEP89 quenched the two films, and PET-MAD relaxed them, and then, with every mass set to 25 u, melted the middle of the stack at 5000 K, held it at 3200 K for 4.5 ps, cooled it to 1400 K in 9 ps and then to 100 K, and relaxed it. r²SCAN at 500 eV (PAW, Γ point, dipole correction) then relaxed it for up to 12 steps, towards 0.12 eV/Å. Atoms tagged 0 stayed where the potentials put them, and those tagged 2 moved as one body. The undoped stacks' and crystalline oxides' values were calculated beforehand in the DFT code, with the same PAW files. A threshold shift is the vacuum step of a blank, which is the same stack with a layer of HfO₂, less this stack's.", "check_against_measurements": "This method missed its check: for six elements, differences between mean shifts were 0.32 V off, where 0.25 was allowed and predicting no change gives 0.44. That supports a large change's direction, and not its size. The other quantities are unchecked. No measured shift was compared for In. No measured shift was compared for Nb.", "limits": "There is no silicon channel, gate metal or fixed charge, and the layer was put at the interface by hand. The potentials have no explicit long-range electrostatics. PET-MAD's energies favour large dipoles more than r²SCAN's do, so it probably exaggerates differences between layers. The slab's free faces can set its gap. The melt's height is fixed by an assumed volume for each oxide, which the added thickness mostly repeats.", "note": "This is one small glass. Its step scatters from glass to glass by 0.6 to 1.2 V, depending on the layer, so only the mean of many is a prediction. A state's shares are as the DFT code divides it among the atoms, and another division would give other shares.", "zero_of_the_shifts": "The blank only adds HfO₂ to HfO₂, which should shift nothing, yet its vacuum step lies 0.26 ± 0.05 V from that of the stack with no layer, for an unknown cause. So the zero of these shifts is unsure by about that much, and those from the blank were mostly more negative than the measured ones. This layer's mean shift is negative from the blank and positive from the stack with no layer, so the calculation doesn't show which way it moves a threshold.", "threshold_shift_of_all_cells_V": {"mean": -0.036, "standard_error": 0.068, "cells": 126, "mean_from_the_stack_with_no_layer": 0.229}, "r2SCAN": {"vacuum_step_hafnia_less_silica_eV": -1.953, "slab_gap_eV": 3.381, "highest_filled_state_shares": {"O": 0.95, "Si": 0.03, "Hf": 0.0, "Nb": 0.0, "In": 0.02}, "lowest_empty_state_shares": {"O": 0.36, "Si": 0.0, "Hf": 0.06, "Nb": 0.5, "In": 0.09}, "threshold_shift_V": 0.977, "largest_force_left_eV_per_angstrom": 0.096, "dopants": {"In": {"effective_coordination_number": 4.94, "oxygen_bond_angstrom": 2.121, "share_of_its_oxygens_on_Si": 0.3, "share_of_its_oxygens_on_Hf": 0.75}, "Nb": {"effective_coordination_number": 4.76, "oxygen_bond_angstrom": 1.924, "share_of_its_oxygens_on_Si": 0.1, "share_of_its_oxygens_on_Hf": 0.9}}, "Si_O_Si_bridges": 42, "oxygens_on_one_Si": 12, "O_O_bonds": 0}, "structure_from_the_learned_potentials": {"cell_angstrom": [10.5, 10.5, 29.0], "elements": "O O O O O O Si O Si Si Si O O O O O Si Si Si O O O O O O Si Si Si O O O Si O O O O Si O O O O Si O O O O Si Si O O Si Si O O Si O O O O O Si Si Si Si O O O Si O O O Si O O Hf O O Hf O Hf O O O Hf O Hf O O O O Hf O Hf Hf Hf Hf O O O O O O Hf O O O Hf O Hf O O O O Hf O O Hf Hf O O O Hf O O Hf O Hf O O O Hf Hf O O O Hf Hf O O O O Hf O O Nb O O O O O O In O O O O O Nb O In In Nb O O Nb O In O", "tags": "101110011011010001010010011000100001011110010000100011110011111001010101211122122221221112212111211211222111121122221212211221122111221221112221111111111111111111111111", "positions_angstrom": [[7.86, 2.44, 9.946], [5.072, 6.774, 6.34], [5.09, 6.86, 9.901], [5.914, 2.587, 11.822], [1.358, 0.541, 11.529], [7.881, 7.636, 6.003], [1.552, 8.604, 6.346], [7.315, 8.15, 10.71], [4.049, 5.644, 9.715], [4.148, 9.952, 6.178], [7.918, 9.598, 11.133], [2.936, 6.116, 10.78], [2.979, 3.093, 6.248], [3.236, 2.519, 11.846], [3.766, 5.393, 8.07], [9.77, 1.144, 8.435], [4.413, 2.364, 6.479], [2.474, 10.371, 14.27], [8.202, 1.289, 8.839], [4.592, 4.255, 10.352], [1.189, 4.68, 7.829], [5.832, 3.13, 6.171], [10.248, 3.124, 18.987], [2.469, 7.542, 7.21], [9.342, 5.638, 5.282], [0.575, 9.618, 11.246], [2.938, 0.93, 11.623], [9.357, 4.074, 5.729], [6.7, 7.83, 8.195], [0.802, 9.751, 7.209], [0.772, 6.648, 9.855], [0.252, 5.694, 8.69], [4.373, 0.968, 5.631], [9.897, 6.681, 7.69], [2.63, 5.498, 5.747], [7.405, 5.768, 9.64], [3.447, 0.871, 8.632], [7.018, 9.997, 12.401], [0.574, 9.665, 9.627], [4.531, 4.447, 13.099], [9.492, 9.555, 11.659], [7.42, 2.819, 6.451], [1.883, 1.278, 8.449], [8.318, 1.855, 12.693], [0.444, 3.66, 5.641], [4.423, 2.023, 8.067], [1.805, 4.212, 6.373], [0.62, 0.262, 8.448], [9.066, 6.35, 11.663], [3.784, 10.035, 7.771], [9.432, 7.019, 6.15], [6.34, 7.835, 6.617], [0.993, 9.873, 13.845], [9.771, 4.701, 9.574], [6.632, 7.188, 9.642], [1.168, 5.723, 12.609], [8.34, 2.939, 5.043], [7.462, 1.465, 7.384], [10.053, 1.844, 16.132], [3.686, 0.551, 10.215], [4.546, 3.478, 11.783], [8.625, 5.264, 10.545], [1.512, 6.67, 11.31], [3.541, 6.37, 6.795], [8.438, 3.956, 7.127], [7.811, 10.458, 9.722], [2.795, 9.296, 5.473], [7.515, 2.618, 11.547], [5.598, 9.187, 6.053], [8.812, 9.801, 17.896], [0.24, 7.899, 5.606], [7.752, 9.347, 16.606], [7.85, 3.136, 21.939], [1.599, 6.937, 15.235], [2.652, 6.629, 19.784], [6.773, 0.047, 16.015], [7.85, 10.137, 21.94], [4.012, 1.382, 22.436], [3.336, 9.359, 18.028], [1.346, 6.631, 23.531], [7.894, 1.384, 23.896], [10.378, 6.633, 22.137], [10.377, 3.133, 22.139], [8.031, 3.314, 19.508], [2.641, 4.882, 23.907], [1.346, 3.131, 23.532], [3.876, 8.387, 20.343], [0.846, 8.914, 16.819], [6.08, 2.994, 18.796], [7.893, 4.884, 23.894], [6.601, 3.131, 23.526], [1.683, 1.851, 17.763], [9.264, 4.882, 22.424], [10.234, 1.315, 18.13], [0.962, 5.255, 14.565], [7.773, 10.058, 19.834], [0.2, 1.382, 23.952], [6.196, 0.126, 18.672], [1.392, 8.225, 20.111], [5.454, 1.381, 23.957], [4.081, 6.722, 18.155], [3.196, 9.328, 15.257], [1.347, 10.131, 23.532], [0.2, 4.883, 23.953], [2.6, 6.635, 21.95], [6.626, 5.354, 19.43], [6.234, 1.625, 17.261], [3.902, 4.945, 20.26], [4.982, 4.785, 18.414], [10.376, 10.131, 22.141], [8.648, 9.289, 15.233], [3.422, 1.316, 20.232], [5.124, 10.132, 22.144], [6.6, 6.63, 23.525], [2.641, 1.385, 23.908], [5.453, 8.38, 23.957], [2.776, 7.912, 16.549], [9.264, 1.382, 22.424], [1.316, 4.95, 19.79], [2.599, 3.136, 21.949], [7.851, 6.636, 21.939], [7.904, 6.735, 19.864], [8.221, 1.976, 17.833], [2.641, 8.384, 23.906], [4.013, 8.381, 22.434], [9.143, 8.528, 20.264], [8.482, 5.604, 13.405], [5.454, 4.881, 23.957], [7.893, 8.383, 23.894], [9.073, 4.974, 20.264], [2.585, 10.012, 19.823], [0.099, 8.421, 18.605], [0.199, 8.38, 23.954], [5.125, 3.132, 22.144], [8.749, 1.357, 20.204], [6.601, 10.13, 23.526], [9.264, 8.382, 22.424], [9.705, 6.653, 14.467], [0.661, 10.405, 19.219], [9.371, 6.756, 18.391], [5.125, 6.631, 22.142], [4.012, 4.881, 22.436], [2.599, 10.138, 21.95], [1.396, 6.732, 18.076], [8.891, 3.269, 16.094], [4.451, 1.886, 16.45], [3.288, 3.781, 17.96], [2.609, 4.144, 15.18], [0.373, 4.575, 16.636], [7.299, 2.538, 15.489], [4.181, 6.799, 15.337], [2.469, 3.13, 19.777], [1.367, 8.251, 11.716], [9.5, 4.133, 14.415], [8.034, 4.199, 11.702], [5.434, 4.549, 16.417], [3.433, 0.143, 12.959], [2.745, 2.587, 16.341], [6.695, 5.867, 14.182], [7.65, 0.467, 14.052], [0.045, 8.477, 14.906], [10.476, 5.1, 18.379], [2.27, 1.321, 15.032], [6.648, 8.322, 20.0], [5.001, 5.311, 14.783], [8.544, 4.407, 17.644], [5.233, 8.587, 18.514], [6.86, 8.151, 17.187]]}, "structure_after_r2SCAN": {"cell_angstrom": [10.5, 10.5, 29.0], "elements": "O O O O O O Si O Si Si Si O O O O O Si Si Si O O O O O O Si Si Si O O O Si O O O O Si O O O O Si O O O O Si Si O O Si Si O O Si O O O O O Si Si Si Si O O O Si O O O Si O O Hf O O Hf O Hf O O O Hf O Hf O O O O Hf O Hf Hf Hf Hf O O O O O O Hf O O O Hf O Hf O O O O Hf O O Hf Hf O O O Hf O O Hf O Hf O O O Hf Hf O O O Hf Hf O O O O Hf O O Nb O O O O O O In O O O O O Nb O In In Nb O O Nb O In O", "tags": "101110011011010001010010011000100001011110010000100011110011111001010101211122122221221112212111211211222111121122221212211221122111221221112221111111111111111111111111", "positions_angstrom": [[7.863, 2.475, 9.895], [5.072, 6.774, 6.34], [5.12, 6.888, 9.918], [5.968, 2.603, 11.796], [1.397, 0.637, 11.434], [7.881, 7.636, 6.003], [1.552, 8.604, 6.346], [7.382, 8.142, 10.688], [4.096, 5.668, 9.684], [4.148, 9.952, 6.178], [7.956, 9.601, 11.094], [2.966, 6.134, 10.728], [2.979, 3.093, 6.248], [3.27, 2.615, 11.738], [3.766, 5.393, 8.07], [9.77, 1.144, 8.435], [4.413, 2.364, 6.479], [2.573, 10.544, 14.142], [8.202, 1.289, 8.839], [4.682, 4.278, 10.264], [1.189, 4.68, 7.829], [5.832, 3.13, 6.171], [10.478, 3.322, 18.771], [2.469, 7.542, 7.21], [9.342, 5.638, 5.282], [0.616, 9.69, 11.244], [2.974, 1.026, 11.535], [9.357, 4.074, 5.729], [6.7, 7.83, 8.195], [0.802, 9.751, 7.209], [0.8, 6.697, 9.793], [0.252, 5.694, 8.69], [4.373, 0.968, 5.631], [9.897, 6.681, 7.69], [2.63, 5.498, 5.747], [7.414, 5.764, 9.598], [3.447, 0.871, 8.632], [7.024, 10.026, 12.326], [0.573, 9.672, 9.63], [4.633, 4.548, 12.947], [9.526, 9.607, 11.675], [7.42, 2.819, 6.451], [1.883, 1.278, 8.449], [8.433, 1.897, 12.567], [0.444, 3.66, 5.641], [4.423, 2.023, 8.067], [1.805, 4.212, 6.373], [0.62, 0.262, 8.448], [9.139, 6.41, 11.545], [3.784, 10.035, 7.771], [9.432, 7.019, 6.15], [6.34, 7.835, 6.617], [1.094, 10.052, 13.706], [9.801, 4.688, 9.568], [6.66, 7.193, 9.635], [1.184, 5.769, 12.489], [8.34, 2.939, 5.043], [7.462, 1.465, 7.384], [10.252, 1.981, 15.934], [3.745, 0.566, 10.187], [4.62, 3.518, 11.691], [8.643, 5.284, 10.494], [1.555, 6.736, 11.224], [3.541, 6.37, 6.795], [8.438, 3.956, 7.127], [7.827, 10.455, 9.698], [2.795, 9.296, 5.473], [7.56, 2.674, 11.488], [5.598, 9.187, 6.053], [9.031, 9.99, 17.669], [0.24, 7.899, 5.606], [7.966, 9.505, 16.42], [8.112, 3.357, 21.662], [1.779, 7.084, 15.003], [2.886, 6.831, 19.527], [6.998, 0.225, 15.861], [8.111, 10.358, 21.663], [4.273, 1.603, 22.16], [3.542, 9.537, 17.776], [1.608, 6.852, 23.255], [8.155, 1.605, 23.62], [10.64, 6.854, 21.861], [10.639, 3.354, 21.863], [8.252, 3.521, 19.278], [2.902, 5.103, 23.631], [1.608, 3.352, 23.255], [4.121, 8.603, 20.075], [1.029, 9.091, 16.579], [6.302, 3.196, 18.582], [8.155, 5.105, 23.618], [6.862, 3.352, 23.249], [1.915, 2.043, 17.586], [9.525, 5.103, 22.147], [10.45, 1.509, 17.926], [1.127, 5.368, 14.433], [7.994, 10.268, 19.587], [0.462, 1.603, 23.675], [6.409, 0.338, 18.462], [1.64, 8.427, 19.857], [5.716, 1.602, 23.681], [4.308, 6.916, 17.915], [3.352, 9.514, 15.086], [1.608, 10.352, 23.255], [0.461, 5.104, 23.677], [2.862, 6.856, 21.674], [6.857, 5.554, 19.202], [6.435, 1.843, 17.043], [4.136, 5.161, 20.005], [5.215, 4.986, 18.187], [10.638, 10.352, 21.864], [8.814, 9.395, 15.03], [3.67, 1.527, 19.964], [5.386, 10.353, 21.868], [6.862, 6.852, 23.248], [2.903, 1.606, 23.632], [5.715, 8.602, 23.68], [2.974, 8.063, 16.318], [9.525, 1.603, 22.148], [1.54, 5.151, 19.559], [2.86, 3.357, 21.672], [8.113, 6.857, 21.662], [8.119, 6.956, 19.585], [8.433, 2.173, 17.63], [2.903, 8.605, 23.629], [4.275, 8.602, 22.158], [9.378, 8.732, 20.0], [8.629, 5.726, 13.306], [5.715, 5.102, 23.68], [8.154, 8.604, 23.617], [9.324, 5.201, 19.986], [2.815, 10.227, 19.549], [0.326, 8.616, 18.37], [0.461, 8.602, 23.677], [5.386, 3.353, 21.868], [9.012, 1.553, 19.952], [6.862, 10.352, 23.25], [9.526, 8.603, 22.147], [9.823, 6.749, 14.429], [0.892, 10.592, 18.983], [9.593, 6.959, 18.119], [5.387, 6.852, 21.866], [4.273, 5.102, 22.159], [2.86, 10.359, 21.673], [1.61, 6.908, 17.836], [9.088, 3.409, 15.905], [4.643, 2.025, 16.23], [3.514, 3.978, 17.736], [2.851, 4.342, 15.002], [0.604, 4.686, 16.448], [7.463, 2.759, 15.314], [4.355, 6.981, 15.112], [2.657, 3.314, 19.517], [1.403, 8.304, 11.689], [9.69, 4.24, 14.23], [8.063, 4.251, 11.666], [5.625, 4.716, 16.201], [3.528, 0.266, 12.842], [2.963, 2.773, 16.144], [6.814, 5.998, 13.972], [7.804, 0.505, 13.888], [0.204, 8.576, 14.698], [10.69, 5.304, 18.164], [2.393, 1.509, 14.872], [6.877, 8.538, 19.776], [5.127, 5.461, 14.579], [8.759, 4.604, 17.422], [5.45, 8.796, 18.282], [7.089, 8.306, 17.013]]}, "run_times": ["melt and quench of 2 cells with the learned potential PET-MAD, 64 runs (168 atoms): 4,223 to 6,777 s each on 4 vCPUs (AMD EPYC).", "r²SCAN relaxation, 127 runs (168 atoms): 143 to 1,041 s each on 16 vCPUs (AMD EPYC, Intel Xeon).", "HSE06 single point, 4 runs (168 atoms): 606 to 761 s each on 16 vCPUs (AMD EPYC, Intel Xeon)."]}